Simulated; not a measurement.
{"property": "how strain changes a hop's barrier", "host": "quartz-type GeO2", "formula": "GeO2", "defect": "an interstitial F", "symbol": "F_i", "method": "Plane-wave PAW DFT, in a supercell of 126 sites with one k-point away from Γ, Gaussian smearing of 0.01 eV and no symmetry, at 0 K and without vibrations, dispersion or spin–orbit coupling. The starts are the lowest form and the highest saddle of the lowest path for long-range travel that a search with elastic bands had found in r²SCAN, without strain and with an older build. r²SCAN relaxed the atoms to 0.005 eV/Å without strain, and to 0.01 at each strain of the series. The saddle, to twice those forces, came from a minimum-mode search that tested its curvature and order once but not its ends, and was mostly followed by relaxations across that mode and our own Newton steps along it. HSE06 and PBEsol each moved the atoms again, without strain. Each method has its own lattice and elastic constants, and its cutoff's middle is 570 eV in r²SCAN, 510 eV in HSE06 and 510 eV in PBEsol. Each relaxed cell was searched for lower electronic states. A strained one starts from the unstrained structure and magnetic order, so another form may come lower under strain. Dipoles come from the stress less the perfect supercell's, averaged over the defect's own symmetry. Charged formation energies have Kumagai and Oba's correction, with r²SCAN's static permittivity and its slope in the strain. Their dipoles take the band edge's own slope, in place of the program's estimated offset. A barrier is a plain difference of energies.", "known_error": "This kind missed its check against measurements. The main methods missed five measured migration volumes, all small, by 93% of their mean size on average. Only one was in a host with a gap, germanium, where r²SCAN has the right sign but over twice the size. No saddle's anisotropy was checked. A migration volume can depend on the supercell's size, mostly in oxides and Ge. In r²SCAN a larger supercell changed 13 of 77 migration volumes by over 10% and 0.5 Å³, with a median of 19% among those. Ten of them were among the 32 in oxides, and two among the five in Ge.", "definitions": "Strain and stress are positive in tension. The conventional cell's a lies along x and its b in the plane of x and y, and tensors are listed as xx, yy, zz, yz, xz and xy. The elastic dipole is minus the formation energy's slope in the strain, with the atoms' chemical potentials fixed. The relaxation volume is that energy's slope in the pressure, where 1 Å³ is 6.24 meV/GPa. It's the crystal's change of volume at a fixed number of sites. An atom's listed neighbours are only its nearest, and may leave out bonds that are over about a tenth longer. A charged defect's values depend on where its electrons go, and have the Fermi level tied to the valence band's top unless they name the conduction band. Where a strain splits either edge, dipoles and slopes take its mean. The barrier is the saddle's energy over the lowest form's, which needn't lie beside it, and leaves out the defect's formation. The migration dipole is the saddle's less the mean over the lowest form's orientations, and a positive migration volume means that pressure raises the barrier. Under biaxial strain the crystal is a film on the named plane with a free face, and under uniaxial stress a bar along the named direction with free sides, both by linear elasticity. Slopes are for the printed orientation under each equivalent plane or direction. The series takes at each sign the one that lowers the energy most, as if the defect could turn, and does so for the form and the saddle separately, so it gives the easiest copy of this hop, which needn't be enough for long-range travel. The barrier's slopes hold only while a strain splits the lowest form's orientations by less than kT.", "notes": ["Another form lay within 0.15 eV of the lowest, and could fall below it under strain.", "Another path's top lay within 0.15 eV of this saddle, and could come lower under strain.", "This charge needn't be the stable one at a given Fermi level.", "Without strain, one such path runs only along one line, or any equivalent one, and the search found none as low that spreads further."], "host_crystal": {"space_group": "P3_121", "a_b_c_Å": {"r²SCAN": [4.987, 4.987, 5.675], "HSE06": [5.066, 5.066, 5.698], "PBEsol": [4.989, 4.989, 5.691]}, "volume_per_atom_Å3": {"r²SCAN": 13.58, "HSE06": 14.07, "PBEsol": 13.63}, "bulk_modulus_GPa": {"r²SCAN": 40, "HSE06": 37, "PBEsol": 36}, "elastic_constants_in_r²SCAN_GPa": {"C11": 62, "C12": 24, "C13": 25, "C33": 111, "C44": 34, "C66": 19}, "band_gap_eV": {"r²SCAN": 4.22, "HSE06": 5.51, "PBEsol": 3.38}, "gap_under_pressure_meV_per_GPa": {"r²SCAN": 41.7, "HSE06": 56.0, "PBEsol": 31.1}}, "lowest_form": {"charge": -1, "net_spin_μB": 0, "structure_in_r²SCAN": {"point_group_within_0.1_Å": "1", "in_words": "One F lies between the sites, with 2 Ge at 1.98 to 2.05 Å and 1 O at 2.34 Å. One O has 2 Ge at 1.77 to 1.79 Å, and lies 0.54 Å from a site of O, which in the perfect crystal has 2 neighbours at a mean 1.75 Å. The host's other largest moves are O by 0.58 Å and O by 0.33 Å.", "nearest_atoms_Å": ["O 0.66 -0.30 0.92", "F -0.66 0.30 -0.92", "Ge -1.11 -0.25 1.00", "Ge 1.14 -0.53 -0.79", "O -2.27 -1.25 0.08", "O -2.11 2.34 -1.22"]}, "Bader_charges_and_volumes_in_r²SCAN": "F -0.78 e and 12.7 Å³; O -1.24 e and 14.8 Å³; the perfect host's Ge +2.56 e and 7.6 Å³; the perfect host's O -1.28 e and 16.6 Å³", "elastic_dipole_eV": {"r²SCAN": [4.7, 4.7, 0.9, -0.9, -0.7, 0.4], "HSE06": [3.9, 4.3, 0.4, -0.7, -0.6, 1.0], "PBEsol": [4.3, 4.1, 0.7, -0.8, -0.6, 0.2]}, "relaxation_volume_Å3": {"r²SCAN": 16.3, "HSE06": 14.6, "PBEsol": 16.1}, "relaxation_volume_with_the_Fermi_level_at_the_conduction_band_Å3": {"r²SCAN": 9.7, "HSE06": 5.6, "PBEsol": 11.1}}, "saddle": {"charge": -1, "net_spin_μB": 0, "structure_in_r²SCAN": {"point_group_within_0.1_Å": "2", "in_words": "One F lies between the sites, with 2 Ge at 2.02 to 2.03 Å and 4 O at 2.36 to 2.42 Å. One O has 2 Ge at 1.73 to 1.78 Å, and lies 0.48 Å from a site of O, which in the perfect crystal has 2 neighbours at a mean 1.75 Å. The host's other largest moves are O by 0.47 Å and O by 0.30 Å.", "nearest_atoms_Å": ["O 0.49 -1.06 0.31", "F -0.49 1.06 -0.31", "Ge 1.24 -1.40 -1.22", "Ge -1.21 -0.62 0.55", "Ge -1.21 2.76 -1.16", "O -2.23 1.51 -1.84", "O -2.21 0.64 1.25", "O 0.50 3.18 -0.91"]}, "Bader_charges_and_volumes_in_r²SCAN": "F -0.78 e and 12.8 Å³; O -1.26 e and 14.3 Å³", "elastic_dipole_eV": {"r²SCAN": [0.9, 2.5, 0.0, 1.7, 0.0, 0.0], "HSE06": [0.8, 1.0, 0.4, 2.2, 0.0, 0.0], "PBEsol": [0.9, 1.9, -0.2, 1.6, 0.0, 0.0]}, "relaxation_volume_Å3": {"r²SCAN": 5.7, "HSE06": 3.5, "PBEsol": 5.1}, "relaxation_volume_with_the_Fermi_level_at_the_conduction_band_Å3": {"r²SCAN": -0.9, "HSE06": -5.5, "PBEsol": 0.1}}, "hop": {"largest_moves_between_its_ends": "F by (0.0, 0.2, -1.7) Å", "barrier_eV": {"r²SCAN": 0.25, "HSE06": 0.37, "PBEsol": 0.26}, "migration_dipole_eV": {"r²SCAN": [-3.8, -2.2, -0.9, 1.7, 0.0, 0.0], "HSE06": [-3.3, -3.0, 0.0, 2.2, 0.0, 0.0], "PBEsol": [-3.3, -2.3, -0.9, 1.6, 0.0, 0.0]}, "migration_volume_Å3": {"r²SCAN": -10.5, "HSE06": -11.0, "PBEsol": -10.9}, "slopes_of_the_barrier": {"meV_per_%_of_biaxial_strain": {"(0 0 1)": {"r²SCAN": 55, "HSE06": 63, "PBEsol": 52}}, "meV_per_%_of_strain_under_uniaxial_stress": {"[1 0 0]": {"r²SCAN": 29, "HSE06": 23, "PBEsol": 24}, "[1 1 0], [0 1 0]": {"r²SCAN": 13, "HSE06": 24, "PBEsol": 14}}}, "classical_rates_with_an_assumed_prefactor_of_1e13_per_s": {"at_400_°C": {"log10_of_hops_per_s": {"r²SCAN": 11.1, "HSE06": 10.2, "PBEsol": 11.1}, "factor_at_1_GPa_of_pressure": {"r²SCAN": 3.1, "HSE06": 3.3, "PBEsol": 3.2}, "range_of_the_methods_in_decades": 0.9}}}, "agreement_of_the_methods": "Each of the defect's volumes and slopes has 3 methods. Of the 8 that aren't close to zero, they differ on the sign of 1 (the volume of the saddle at the conduction band), and their range is a median 31% of the largest size.", "series_in_r²SCAN": {"hydrostatic_pressure": {"volume_change_%": [-1.5, 0.0, 1.5], "pressure_GPa": [0.62, 0.0, -0.58], "lowest_form": {"mean_distance_from_F_to_its_2_nearest_Ge_Å": [2.014, 2.018, 2.022]}, "saddle": {"mean_distance_from_F_to_its_2_nearest_Ge_Å": [2.021, 2.027, 2.032]}, "barrier_eV": [0.215, 0.254, 0.294]}, "biaxial_strain_on_(0 0 1)": {"strain_%": [-2.0, -1.0, 0.0, 1.0, 2.0], "stress_GPa": [-1.6, -0.77, 0.0, 0.72, 1.4], "volume_change_per_unit_strain": 1.54, "lowest_form": {"mean_distance_from_F_to_its_2_nearest_Ge_Å": [2.117, 2.028, 2.018, 2.022, 2.046]}, "saddle": {"mean_distance_from_F_to_its_2_nearest_Ge_Å": [2.013, 2.02, 2.027, 2.034, 2.043]}, "barrier_eV": [0.161, 0.203, 0.254, 0.314, 0.384]}, "uniaxial_stress_along_[1 0 0]_unless_another_is_named": {"strain_%": [-1.0, 0.0, 1.0], "stress_GPa": [-0.51, 0.0, 0.51], "volume_change_per_unit_strain": 0.52, "lowest_form": {"direction": ["[0 1 0]", null, "[1 1 0]"], "mean_distance_from_F_to_its_2_nearest_Ge_Å": [2.014, 2.018, 2.016]}, "saddle": {"direction": ["[1 0 0]", null, "[1 1 0]"], "mean_distance_from_F_to_its_2_nearest_Ge_Å": [2.034, 2.027, 2.036]}, "barrier_eV": [0.229, 0.254, 0.276]}}, "run_times": ["r²SCAN relaxation and search for lower states of the perfect supercell, in the DFT code (126 atoms): 163 s on 8 vCPUs (AMD EPYC).", "r²SCAN relaxation and search for lower states, in the DFT code (127 atoms): 190 s on 8 vCPUs (Intel Xeon).", "r²SCAN relaxations and searches for lower states under strain of the perfect supercell, in the DFT code, 5 runs (126 atoms): 282 to 510 s each on 8 vCPUs (AMD EPYC).", "r²SCAN relaxations and searches for lower states under strain, in the DFT code (127 atoms): 1,225 s on 8 vCPUs (Intel Xeon).", "r²SCAN saddle search and search for lower states, in the DFT code (127 atoms): 532 s on 8 vCPUs (AMD EPYC).", "r²SCAN saddle searches and searches for lower states under strain, in the DFT code (127 atoms): 711 s on 8 vCPUs (AMD EPYC).", "HSE06 relaxation and search for lower states of the perfect supercell, in the DFT code (126 atoms): 28 s on one H200.", "HSE06 relaxation and search for lower states, in the DFT code (127 atoms): 31 s on one H200.", "HSE06 saddle search and search for lower states, in the DFT code (127 atoms): 22 s on one H200.", "PBEsol relaxation and search for lower states of the perfect supercell, in the DFT code (126 atoms): 83 s on 8 vCPUs (AMD EPYC).", "PBEsol relaxation and search for lower states, in the DFT code (127 atoms): 140 s on 8 vCPUs (Intel Xeon).", "PBEsol saddle search and search for lower states, in the DFT code (127 atoms): 63 s on 8 vCPUs (AMD EPYC)."]}